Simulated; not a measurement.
{"formula": "Ba2VN3", "space_group": "Cmce", "property": "point defect", "of": {"defect": "S on N's site", "site": ["N", "8f", 0, 0.0961, 0.3658]}, "method": {"name": "HSE06 supercell at one k-point, with the atoms held where r²SCAN left them after a search in PBEsol, and corrected for its size", "program": "VASP 6.6.1, with our DFT code for the band gap and the permittivities, and pydefect 0.10.1 for the correction"}, "notes": ["Only the nearest neighbours are listed, so longer bonds may be left out.", "The remaining notes are on the crystal's structure and ground state.", "The gap in r²SCAN is typically 20 to 30% too narrow, by our tests."], "caution": "Some of these results are doubtful; see the notes after them.", "values": {"host_band_gap_eV": 2.4, "stable_charges": [1, 0], "further_charges_may_be_stable": true, "transition_levels": [{"charges": "+1/0", "above_valence_band_eV": 1.85, "below_conduction_band_eV": 0.56}]}, "structure": {"cell": {"a": 5.885, "b": 11.576, "c": 12.998}, "sites": [["Ba", "8f", 0, 0.0558, 0.1456], ["Ba", "8f", 0, 0.1411, 0.5775], ["V", "8f", 0, 0.245, 0.3321], ["N", "8e", 0.25, 0.277, 0.25], ["N", "8f", 0, 0.0961, 0.3658], ["N", "8f", 0, 0.1665, 0.9426]], "relaxed_in": "r²SCAN", "starting_structure": "a calculated one from the Materials Project"}, "ground_state": {"method": "r²SCAN", "program": "our DFT code", "energy_above_hull_meV_per_atom": 0, "magnetic_order": "none"}, "notes_on_the_results": {"notes": ["Charges from +1 to −1 were calculated, in a supercell of 72 atoms whose images lie 10.6 Å apart. There, at one mean-value k-point, away from Γ, VASP relaxed eleven defect structures with PBEsol, and then, with r²SCAN, the best at each charge that the defect held. A relaxation stops, often at its first step in the second functional, once it is predicted to gain under 4 meV more in the first or 8 meV in the second, and that gain is counted. One that runs out of steps may have up to 50 meV left. The size correction (after Kumagai and Oba) uses a static permittivity of 18 to 26 by axis. Of three sites it is on the one that is lowest at a charge of +1, by 0.05 and 1.14 eV in PBEsol. Its other charges were started only there, and on another site its levels may differ.", "VASP then ran HSE06 on two of the defect's structures and on the perfect cell, with the atoms held. Those are the states that were stable in r²SCAN or might become so, and the hybrid hasn't tested any other charge. The valence-band top is the perfect cell's highest level, moved by r²SCAN's step from its k-point to the true top, and the gap of 2.4 eV is HSE06's by our DFT code.", "As the Fermi level rises through the gap, the defect's charge goes from +1 to 0. (+1/0) lies 1.85 eV above the valence-band top and 0.56 eV below the conduction-band bottom. No negative state was found to be stable in the gap (but no starting structure put a second electron into the first one's distortion).", "Counting from the valence-band top, the study from r²SCAN's energies, in the same gap, has (+1/0) at 1.99 eV. That study's energy at a charge of 0 isn't plain r²SCAN's, whose self-interaction tends to spread a carrier. The trapped electron's energy is taken from its orbital, as calculated in the same structure without that carrier.", "At a charge of +1, it has 1 V at 2.24 Å and 5 Ba at 2.90 to 3.14 Å, where N had 1 V at 1.78 Å and 5 Ba at 2.80 to 2.98 Å. At a charge of 0, with one unpaired electron and 75% of the atoms' spin on one V, it has 1 V at 2.27 Å and 5 Ba at 2.88 to 3.11 Å, where N had 1 V at 1.78 Å and 5 Ba at 2.80 to 2.98 Å.", "With self-interaction taken out, the study in r²SCAN traps an electron 0.42 eV from the conduction-band bottom, at a charge of 0. Methods can differ by half an eV or more on such a carrier, even on one structure.", "At a charge of −1 the extra electrons spread widely from each of the search's usual starting structures that settled in PBEsol, whose conduction band lies too low. So three distorted starting structures were relaxed again at a k-point where that band lies 0.25 eV higher. None gave a settled structure with those electrons localised in the gap. A DX centre isn't ruled out.", "HSE06 often makes so wide a gap too narrow, by a few tenths of an eV or, in the widest, by over 2 eV, so levels may lie further from one edge or both than is given, and one just inside the true gap may be missed.", "The remaining notes are on the crystal's structure and ground state.", "Learned potentials relaxed some other structures of this formula and put them higher, and DFT didn't calculate them, so one may still be lower."], "on_the_method": {"known_error": "Twenty donors' levels were 0.13 eV from measured ones on average, but the eight deeper than 0.1 eV were 0.3 off and the worst 1.2."}}, "run_times": {"this_property": ["Our DFT code, r²SCAN single point (24 atoms, 24 k-points): 13 s on 4 vCPUs (AMD EPYC).", "Our DFT code, HSE06 single point with band energies (24 atoms, 24 k-points, bands at 1 k-point): 3.1 min on 16 vCPUs (AMD EPYC).", "Our DFT code, r²SCAN single point with band energies (24 atoms, 75 k-points, bands at 4 k-points): 8 s on 16 vCPUs (AMD EPYC).", "Our DFT code, r²SCAN DFPT Γ-point phonons, permittivity and Born charges with their ground state (24 atoms, 48 k-points, further k-points of its own for the field's response): 1.9 min on 16 vCPUs (AMD EPYC).", "pydefect, finite-size charge corrections, 14 runs: 2 to 3 s each on 4 vCPUs, summing to 31 s.", "Its runs, timed or not, include those on the perfect crystal, and the semilocal search for the defect's structures."]}}